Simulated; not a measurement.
{"formula": "C12H11NO2S2", "space_group": "P-1", "property": "orbital make-up of the electronic states", "method": {"name": "r²SCAN+rVV10, with Löwdin's projections of the states", "program": "our DFT code", "known_error": "In our tests on 61 crystals, our DFT code and VASP agreed within 0.05 eV on a centre and 1 point on a share nine times in ten, but another choice of orbitals often changes a share by 10 to 60% of itself, and typically moves a centre by 0.1 eV, or by 0.3 for an early metal's d and 0.7 for a metal's p."}, "notes": ["Our DFT code projects the states on free atoms' orbitals, made orthogonal by Löwdin's method, and our own script averages over energy, so counts and shares are approximate.", "A shell's centre is the mean energy of the middle 80% of its filled states, over all its element's atoms, and its marks are the means around their 10% and 90% points. Its count includes its share of the bonds, so a formally empty shell has one too.", "Energies are from the valence-band top, and states are counted down to −12 eV. A shell may have gaps between its marks, so its centre is a mean and needn't be a level. Weight in a distant band can pull a mark far out, and the centre too.", "The shares of the highest filled and the lowest empty state are means over any states that are degenerate with them. Those within 0.3 eV can differ, since a flatter band nearby can outweigh that state.", "The rest of the states lies in shells that aren't named, such as most elements' outer s, or in no orbital, as between the atoms.", "The remaining notes are on the crystal's structure and ground state.", "In a crystal of molecules, the gap in r²SCAN+rVV10 was typically 35 to 45% narrower than by G₀W₀ in our tests."], "caution": "Some of these results are doubtful; see the notes after them.", "values": {"filled_shells": {"C 2p": {"electrons_per_atom": 2.7, "centre_eV": -5.59, "lower_mark_eV": -9.8, "upper_mark_eV": -1.8}, "H 1s": {"electrons_per_atom": 0.7, "centre_eV": -6.12, "lower_mark_eV": -10.1, "upper_mark_eV": -3.4}, "O 2p": {"electrons_per_atom": 4.3, "centre_eV": -5.6, "lower_mark_eV": -9.8, "upper_mark_eV": -1.9}, "N 2p": {"electrons_per_atom": 3.6, "centre_eV": -3.75, "lower_mark_eV": -8.4, "upper_mark_eV": -1.2}, "S 3p": {"electrons_per_atom": 3.7, "centre_eV": -3.67, "lower_mark_eV": -8.1, "upper_mark_eV": -0.5}}, "shares_within_0.3_eV_of_the_valence_band_top_percent": {"C 2p": 51, "O 2p": 27, "S 3p": 12, "N 2p": 5, "H 1s": 4, "the rest": 2}, "shares_within_0.3_eV_of_the_conduction_band_bottom_percent": {"C 2p": 57, "N 2p": 18, "S 3p": 15, "O 2p": 3, "H 1s": 1, "the rest": 6}, "shares_of_the_highest_filled_state_percent": {"C 2p": 50, "O 2p": 29, "S 3p": 13, "N 2p": 4, "H 1s": 3, "the rest": 2}, "shares_of_the_lowest_empty_state_percent": {"C 2p": 60, "N 2p": 17, "S 3p": 13, "O 2p": 2, "H 1s": 1, "the rest": 6}}, "structure": {"cell": {"a": 6.504, "b": 7.577, "c": 11.847, "alpha": 87.83, "beta": 91.27, "gamma": 71.13}, "sites": [["C", "2i", 0.0191, 0.4458, 0.3192], ["C", "2i", 0.1928, 0.4545, 0.257], ["C", "2i", 0.2074, 0.6372, 0.2529], ["C", "2i", 0.2125, 0.9489, 0.9132], ["C", "2i", 0.2995, 0.6653, 0.5776], ["C", "2i", 0.2995, 0.2114, 0.9118], ["C", "2i", 0.3033, 0.3907, 0.9213], ["C", "2i", 0.3794, 0.8286, 0.5491], ["C", "2i", 0.3774, 0.6918, 0.1961], ["C", "2i", 0.3855, 0.8747, 0.205], ["C", "2i", 0.4513, 0.083, 0.8493], ["C", "2i", 0.4676, 0.437, 0.8657], ["H", "2i", 0.0818, 0.9454, 0.8547], ["H", "2i", 0.1852, 0.4917, 0.9695], ["H", "2i", 0.2417, 0.8449, 0.9831], ["H", "2i", 0.2619, 0.9332, 0.4935], ["H", "2i", 0.2624, 0.6036, 0.501], ["H", "2i", 0.269, 0.9742, 0.2546], ["H", "2i", 0.3026, 0.3353, 0.218], ["H", "2i", 0.4078, 0.8946, 0.6257], ["H", "2i", 0.4175, 0.5575, 0.6312], ["H", "2i", 0.4745, 0.5769, 0.8718], ["H", "2i", 0.5326, 0.7793, 0.506], ["O", "2i", 0.1593, 0.1316, 0.9578], ["O", "2i", 0.4089, 0.9179, 0.8523], ["N", "2i", 0.0543, 0.764, 0.3072], ["S", "2i", 0.0517, 0.7522, 0.6548], ["S", "2i", 0.1098, 0.3356, 0.6342]], "relaxed_in": "r²SCAN+rVV10", "starting_structure": "a measured one from the Crystallography Open Database"}, "ground_state": {"method": "r²SCAN+rVV10", "program": "our DFT code", "energy_above_hull_meV_per_atom": 239, "magnetic_order": "none"}, "notes_on_the_results": {"notes": ["What a shell has below the lowest energy that is counted, as in the 2s bands of N, O and F, is left out, so its count can be short. That limit may run through a band here, so the marks and centres of H 1s may depend on it.", "The remaining notes are on the crystal's structure and ground state.", "Its volume ends 6% smaller than in the measured structure from which it began. The calculation leaves out thermal and zero-point expansion."]}, "run_times": {"this_property": ["Our DFT code, r²SCAN+rVV10 single point with density of states (56 atoms, 48 k-points, 360-point k-mesh for the density of states): 1.9 min on 16 vCPUs (AMD EPYC)."]}}